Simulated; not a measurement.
{"formula": "Hf2ZnAs", "space_group": "P2_1/m", "property": "relaxed structure and formation energy", "method": {"name": "r²SCAN", "program": "dft", "known_error": "On compounds other than oxides and halides in our tests, it missed measured formation enthalpies by 0.06 eV per atom and volumes by 1.6% on average. Its competing phases and elements may have used any of our builds. Put on one zero, their energies agreed within 0.13 meV per atom in nine of ten, but about one magnetic run in fifty ended in another state."}, "notes": ["A learned potential took the relaxation's first steps, and DFT finished it. No distortion of lower symmetry was looked for, except any that an order of spins or orbitals brings, so the crystal may be unstable against one.", "The values with spin–orbit coupling rest on a further run, with no atom moved. All the others leave it out.", "The hull is built from a list of measured and predicted phases of these elements, in the same method. Most of those were relaxed by a learned potential and then loosely by DFT, which in a few left the potential's cell as it was.", "In our tests the cohesive energies of 22 transition metals missed by 0.4 eV per atom on average, and a compound carries its elements' errors in proportion.", "The states at the Fermi level are averaged over about 0.1 eV.", "A label such as Hf1 counts that element's sites, in the structure's order.", "The formation energy is relative to hcp Hf, hcp Zn and black As (not its usual form).", "Our list of phases has no other structure of this formula, so none was compared."], "values": {"formation_energy_eV_per_atom": -0.683, "energy_above_hull_meV_per_atom": 62, "cohesive_energy_eV_per_atom": 4.95, "band_gap_eV": 0.0, "states_at_fermi_level_per_eV_per_atom": 0.43, "unenhanced_sommerfeld_coefficient_mJ_per_K2_per_mol_of_atoms": 1.02, "density_g_per_cm3": 11.57, "volume_Å3_per_atom": 17.85, "magnetic_order": "none", "formation_energy_with_spin_orbit_eV_per_atom": -0.684, "band_gap_with_spin_orbit_eV": 0.0, "states_at_fermi_level_with_spin_orbit_per_eV_per_atom": 0.45, "dimensions_of_bonding": 3, "is_polar": false, "nearest_neighbours_Å": {"Zn–As": 2.52, "Hf–Zn": 2.68, "Hf–As": 2.72}, "neighbours": {"Hf1": "4 As (2 at 2.72, 1 at 2.74 and 1 at 2.96 Å), 3 Zn (2 at 2.75 and 1 at 3.02 Å) and 9 Hf at 3.34 to 3.75 Å", "Hf2": "4 Zn (1 at 2.68, 2 at 2.75 and 1 at 2.98 Å), 3 As (2 at 2.74 and 1 at 2.99 Å) and 9 Hf at 3.40 to 3.75 Å", "Zn": "2 As at 2.52 Å and 7 Hf at 2.68 to 3.02 Å", "As": "2 Zn at 2.52 Å and 7 Hf at 2.72 to 2.99 Å"}, "shortest_distances_of_other_pairs_Å": {"Zn–Zn": 3.74}, "lowest_mixture_of_other_formulas": [{"formula": "Hf3As2", "space_group": "Pnma", "share_of_atoms": 0.625, "formation_energy_eV_per_atom": -1.02, "structure_is_from": "the Materials Project"}, {"formula": "HfZn2", "space_group": "Fd-3m", "share_of_atoms": 0.375, "formation_energy_eV_per_atom": -0.288, "structure_is_from": "the Materials Project"}], "energy_above_that_mixture_meV_per_atom": 62}, "structure": {"cell": {"a": 5.344, "b": 3.742, "c": 7.618, "beta": 110.38}, "sites": [["Hf", "2e", 0.207, 0.25, 0.4306], ["Hf", "2e", 0.2113, 0.25, 0.9241], ["Zn", "2e", 0.6772, 0.25, 0.7941], ["As", "2e", 0.6597, 0.25, 0.2925]], "relaxed_in": "r²SCAN", "before_relaxation": {"source": "a calculated one from the Alexandria database", "space_group": "P2_1/m", "cell": {"a": 5.38, "b": 3.787, "c": 7.607, "beta": 110.31}, "sites": [["Hf", "2e", 0.2051, 0.25, 0.4298], ["Hf", "2e", 0.212, 0.25, 0.9229], ["Zn", "2e", 0.6796, 0.25, 0.7948], ["As", "2e", 0.659, 0.25, 0.2928]]}}, "notes_on_the_results": {"notes": ["Through its 4 As, Hf1 shares edges with 5 Hf, and corners with 14 Hf (Hf–As–Hf 77 to 152°). Through its 3 As, Hf2 shares edges with 3 Hf, and corners with 12 Hf (Hf–As–Hf 77 to 152°). That count leaves out Zn.", "No lower state came from starting with parallel spins."]}, "run_times": {"relaxation_and_ground_state": ["The learned potential PET-MAD, first guess at the structure, which DFT may not use (8 atoms): 10 s on 4 vCPUs (Intel Xeon).", "r²SCAN single point, 4 runs (8 atoms): from 17 s (72 k-points, spin-polarised) to 31 s (240 k-points, spin-polarised, light settings) on 4 vCPUs (AMD EPYC), summing to 98 s.", "r²SCAN single point (8 atoms, 630 k-points): 10 s on 16 vCPUs (AMD EPYC).", "r²SCAN relaxation (8 atoms, 270 k-points, 6 steps): 18 s on 16 vCPUs (AMD EPYC).", "r²SCAN single point with band energies (8 atoms, 320 k-points, bands at 416 k-points): 19 s on 16 vCPUs (AMD EPYC).", "r²SCAN single point with density of states (8 atoms, 150 k-points, 1,200-point k-mesh for the density of states): 21 s on 16 vCPUs (Intel Xeon).", "r²SCAN+SOC single point with density of states (8 atoms, 150 k-points, 1,200-point k-mesh for the density of states): 46 s on 16 vCPUs (AMD EPYC).", "Together these used 38 vCPU-minutes."]}}